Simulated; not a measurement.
{"material": "amorphous Zr₂Al₂O₇", "defect": "O vacancy", "method": "These results are calculated by density functional theory, in the hybrid HSE06 unless a key names another functional. The film is modelled by 6 periodic cells, with no surface, which were chosen from 8 for a low energy and a wide gap. First the learned potential PET-MAD-S 1.6 quenched them from the melt at about 60 K/ps, with springs to keep hot anions from pairing. r²SCAN then aged each by keeping whichever of over 100 local disturbances lowered it, and r²SCAN+rVV10 relaxed it to zero stress. Plain r²SCAN then relaxed its atoms once more. Each site is a random O atom of a cell. The film only relaxes about the defect, and isn't melted or annealed with it. The search can move the defect by a bond or more, and to another place at each charge. Our plane-wave PAW DFT code relaxed each charge at fixed volume and spin, first in r²SCAN (500 eV) from distorted starts and from the neighbouring charges' structures, and then in HSE06 (450 eV) from the best of those, at Γ. Spin–orbit coupling and zero-point motion are left out. Charged cells have Kumagai and Oba's correction, and vertical levels that of Gake et al., both in our own code, with the film's dielectric constants from perturbation theory in r²SCAN, at Γ in one to three of its cells.", "known_error": "In our tests, mostly on vacancies, H and main-group guests in oxides and nitrides, a site's thermodynamic level in HSE06 moved by 0.05 eV in VASP at the same structures (root mean square), by 0.2 in a cell four times as large, and by 0.2 with 60% more starts, which moved a mean of six sites by 0.1. Most hardly moved, and a few by 1 eV or more. Those starts moved HSE06's vertical levels by 0.4 eV, and formation energies in both HSE06 and r²SCAN by 0.2, apart from two sites in Si₃N₄. Where we compared them, HSE06's gaps of such cells lay from about 1.5 eV under measured ones (SiO₂ and AlN) to about 1 over (Nb₂O₅), so whether a level near an edge is in a real film's gap isn't settled.", "check_against_measurements": "In HSE06, eleven vertical levels in amorphous oxides were 0.9 eV from measured absorption, photoemission and detrapping energies (root mean square), which misses our bar of 0.6, though an absorption also has the attraction that these leave out. The error in a change was 1.2 eV, against 2.1 for predicting none. HSE06's thermodynamic levels in two silicate glasses failed against redox potentials in melts: under 80% of pairs were in order, and changes were worse than predicting none. A melt compensates each charge and these cells don't, and the errors follow the defect's charge, by about 1 eV for each unit.", "definitions": "A level is the Fermi level at which two relaxed charges are equal in energy, whatever barrier lies between them. A vertical level keeps the atoms of its first charge, and has no attraction between electron and hole. Each method's edges are its own highest filled and lowest empty levels of the same cell with nothing added. They can be tail states, and they and the film's own traps can lie on the miscoordinated atoms that a fast quench leaves. U is the level at which a charge gains an electron less that at which it loses one. It is given only at sites where every carrier is on or beside the defect, so its mean needn't be the difference of the mean levels. A carrier counts as spread if under about half of it lies in a sphere of 15 atoms' volume. So small a cell can't hold a shallow, hydrogen-like state. A state with no unpaired electron is spin-restricted. Each method has its own state of each charge, which is the lowest that it found, except that one with a spread carrier has to be 0.7 eV lower to count, and one with a carrier trapped elsewhere 0.5 eV. Charges that weren't tried can be lower, as the film itself can trap further carriers. A bond is any contact within 0.45 Å of the covalent radii's sum that no third atom bridges at over 80°. Formation energies have the Fermi level at the method's own valence edge, and exchange atoms with O₂ molecules. They leave out what the glass itself gained, where undoing the defect shows a gain. That as first relaxed is of the vacancy where it was made, with no search. An atom's spin or share is that in its Voronoi cell.", "charges_tried": ["+2", "+1", "0", "−1", "−2"], "site": "1 of 6", "place_angstrom": [4.06, 8.25, 5.14], "bonds_of_the_O_that_was_there_in_r2scan": "Al at 1.73, Al at 1.98, Zr at 2.02 Å", "the_host_cells_atoms_by_number_of_bonds_in_r2scan": {"Al": {"4": 6, "5": 12, "6": 2}, "O": {"3": 49, "4": 20, "5": 1}, "Zr": {"5": 1, "6": 5, "7": 11, "8": 3}}, "structure_before_relaxing_made_from_the_r2scan_host": {"lattice_angstrom": [[10.687, 0.014, -0.02], [0.013, 10.925, -0.003], [-0.019, -0.003, 10.468]], "positions_angstrom": {"Al1": [6.76, 8.61, 7.38], "Al2": [6.93, 5.65, 7.02], "Al3": [1.57, 10.05, 5.78], "Al4": [-0.47, 3.11, 3.59], "Al5": [4.49, 10.68, 9.73], "Al6": [6.2, 10.56, 2.06], "Al7": [4.22, 9.47, 6.69], "Al8": [9.28, 9.75, 7.52], "Al9": [1.66, 5.19, 5.63], "Al10": [7.29, 9.53, 4.71], "Al11": [7.59, 9.87, 10.31], "Al12": [4.49, 6.7, 8.56], "Al13": [7.41, 6.09, 4.16], "Al14": [9.52, 4.32, 1.08], "Al15": [3.92, 2.64, 0.07], "Al16": [1.07, 5.98, 2.55], "Al17": [9.47, 0.79, 5.26], "Al18": [6.32, 3.26, 4.87], "Al19": [4.49, 6.58, 5.16], "Al20": [0.92, 8.93, 2.6], "O21": [3.4, 10.61, 5.44], "O22": [5.0, 8.1, 7.64], "O23": [8.96, 2.8, 2.08], "O24": [4.42, 8.3, 1.84], "O25": [9.03, 2.48, 4.87], "O26": [7.28, 6.44, 2.33], "O27": [1.85, 5.67, 0.85], "O28": [8.64, 0.37, 6.73], "O29": [8.76, 5.89, 5.44], "O30": [1.59, 9.46, 4.12], "O31": [7.3, 7.07, 8.02], "O32": [1.84, 4.18, 7.26], "O33": [-0.1, 4.56, 2.58], "O34": [3.35, 9.39, 9.82], "O35": [4.6, 3.74, 5.22], "O36": [5.9, 10.43, 0.28], "O37": [7.5, 9.87, 8.48], "O38": [0.56, 0.66, 5.73], "O39": [7.86, 1.96, 8.69], "O40": [0.34, 3.85, 5.24], "O41": [8.67, 10.65, 4.12], "O42": [4.57, 6.05, 3.49], "O43": [3.37, 0.95, -0.08], "O44": [6.15, 1.55, 5.48], "O45": [7.76, 4.23, 10.83], "O46": [3.23, 2.04, 6.56], "O47": [9.56, 6.17, 0.76], "O48": [4.72, 6.81, 10.28], "O49": [3.39, 5.73, 6.22], "O50": [5.83, 9.82, 3.61], "O51": [10.38, 10.58, 8.75], "O52": [10.85, 1.46, 3.15], "O53": [6.22, 6.38, 5.51], "O54": [2.86, 2.98, 1.46], "O55": [1.32, 1.43, 8.67], "O56": [3.83, 11.28, 2.9], "O57": [-0.14, 3.57, 10.28], "O58": [8.04, 7.96, 3.96], "O59": [2.02, 7.59, 2.29], "O60": [8.65, 0.41, 0.11], "O61": [5.28, 2.63, 3.27], "O62": [5.44, 5.22, 8.05], "O63": [10.5, 7.3, 3.24], "O64": [6.11, 9.84, 6.15], "O65": [10.73, 9.19, 6.3], "O66": [0.7, 6.62, 6.08], "O67": [2.1, 5.26, 3.86], "O68": [5.67, 2.58, 10.62], "O69": [5.45, 2.52, 7.94], "O70": [8.13, 8.13, -0.07], "O71": [1.08, 8.46, 9.91], "O72": [8.28, 4.87, 8.16], "O73": [7.13, 3.94, 6.31], "O74": [0.46, 0.96, 0.63], "O75": [10.11, 9.51, 1.95], "O76": [4.85, 10.79, 8.02], "O77": [7.09, 1.13, 2.26], "O78": [2.7, 6.63, 8.82], "O79": [5.02, 4.55, 1.55], "O80": [10.09, 2.78, 7.62], "O81": [0.17, 5.92, 8.7], "O82": [8.25, 8.75, 6.21], "O83": [7.69, 9.65, 1.75], "O84": [3.33, 3.76, 9.31], "O85": [1.99, 10.05, 1.59], "O86": [2.6, 2.41, 3.89], "O87": [2.4, 9.23, 7.21], "O88": [7.17, 4.32, 3.7], "O89": [9.74, 8.08, 8.17], "Zr90": [3.94, 3.85, 7.23], "Zr91": [2.01, 1.23, 2.18], "Zr92": [6.78, 3.53, 9.09], "Zr93": [1.47, 4.69, 9.6], "Zr94": [6.59, 0.8, 7.35], "Zr95": [9.14, 0.49, 2.08], "Zr96": [9.2, 3.98, 6.33], "Zr97": [3.71, 4.08, 3.12], "Zr98": [3.67, 9.29, 3.45], "Zr99": [9.92, 1.6, 9.38], "Zr100": [9.8, 7.68, 5.22], "Zr101": [2.82, 7.72, 0.36], "Zr102": [8.96, 6.59, 9.25], "Zr103": [1.26, 2.2, 6.86], "Zr104": [5.43, 6.49, 1.69], "Zr105": [4.16, 1.43, 4.74], "Zr106": [1.51, 10.52, 9.91], "Zr107": [8.81, 7.86, 1.89], "Zr108": [6.8, 3.1, 1.9], "Zr109": [1.06, 7.73, 7.9]}}, "gap_in_hse06_ev": 5.54, "gap_in_r2scan_ev": 4.32, "levels": [{"charges": "+2/+1", "above_valence_edge_in_hse06_ev": 4.52, "below_conduction_edge_in_hse06_ev": 1.02, "above_valence_edge_in_r2scan_ev": 3.59}, {"charges": "+1/0", "above_valence_edge_in_hse06_ev": 3.78, "below_conduction_edge_in_hse06_ev": 1.77, "above_valence_edge_in_r2scan_ev": 3.02}, {"charges": "0/−1", "above_valence_edge_in_hse06_ev": 5.13, "below_conduction_edge_in_hse06_ev": 0.41, "above_valence_edge_in_r2scan_ev": 4.34}, {"charges": "−1/−2", "above_valence_edge_in_hse06_ev": 5.44, "below_conduction_edge_in_hse06_ev": 0.1, "above_valence_edge_in_r2scan_ev": 4.52}, {"charges": "+2/0", "above_valence_edge_in_hse06_ev": 4.15, "below_conduction_edge_in_hse06_ev": 1.39, "above_valence_edge_in_r2scan_ev": 3.3}], "vertical_levels": [{"from_charge": "+1", "to_charge": "+2", "above_valence_edge_in_hse06_ev": 3.1, "below_conduction_edge_in_hse06_ev": 2.45}, {"from_charge": "0", "to_charge": "+1", "above_valence_edge_in_hse06_ev": 2.23, "below_conduction_edge_in_hse06_ev": 3.31}, {"from_charge": "−1", "to_charge": "0", "above_valence_edge_in_hse06_ev": 4.17, "below_conduction_edge_in_hse06_ev": 1.37}, {"from_charge": "−2", "to_charge": "−1", "above_valence_edge_in_hse06_ev": 3.78, "below_conduction_edge_in_hse06_ev": 1.77}], "u_by_charge_in_hse06_ev": {"+1": -0.75, "0": 1.36, "−1": 0.3}, "neutral_formation_energy_as_first_relaxed_in_hse06_ev": 6.15, "neutral_formation_energy_as_first_relaxed_in_r2scan_ev": 6.35, "states_in_hse06": [{"charge": "+2", "unpaired_electrons": 0, "lowest_of_the_charges_tried_at_fermi_levels": "below 4.15 eV", "formation_energy_in_hse06_ev": -2.15, "formation_energy_in_r2scan_ev": -0.26, "correction_included_in_hse06_ev": 0.26, "unpaired_electrons_tried_in_either_method": [0], "starts": {"HSE06": 1, "r²SCAN": 11}, "largest_force_ev_per_angstrom": 0.013, "relaxed_positions_of_atoms_that_moved_over_0.15_angstrom": {"Al6": [6.04, 10.59, 2.13], "Al7": [4.18, 9.67, 6.99], "Al19": [4.57, 6.11, 5.13], "Al20": [0.89, 8.79, 2.73], "O21": [3.51, 10.25, 5.35], "O24": [4.38, 8.51, 1.57], "O30": [1.63, 8.96, 4.33], "O35": [4.66, 4.28, 5.11], "O38": [0.57, 0.57, 5.59], "O42": [4.44, 7.13, 3.71], "O46": [3.35, 2.1, 6.26], "O49": [3.31, 5.97, 6.3], "O51": [10.38, 10.64, 8.59], "O52": [10.88, 1.44, 2.93], "O55": [1.45, 1.44, 8.38], "O56": [4.22, 11.13, 2.66], "O68": [5.59, 2.85, 10.72], "O74": [0.71, 0.82, 0.36], "O76": [4.83, 10.9, 8.12], "O79": [4.9, 4.8, 2.04], "O85": [2.09, 9.99, 2.07], "O86": [2.7, 2.03, 3.79], "O87": [2.32, 9.48, 7.36], "Zr91": [2.02, 1.07, 1.98], "Zr97": [3.53, 3.81, 3.11], "Zr98": [3.65, 9.08, 3.32], "Zr103": [1.31, 2.22, 6.59], "Zr104": [5.32, 6.7, 1.77], "Zr105": [4.36, 1.06, 4.57], "Zr106": [1.63, 10.58, 9.43]}}, {"charge": "+1", "unpaired_electrons": 1, "carriers": "on or beside the defect", "formation_energy_in_hse06_ev": 2.37, "formation_energy_in_r2scan_ev": 3.33, "correction_included_in_hse06_ev": 0.04, "atoms_with_most_spin": [{"atom": "Zr98", "spin": 0.55, "from_where_the_vacancy_was_made_angstrom": 1.8, "bonds": "O at 2.07, O at 2.17, O at 2.19, O at 2.24, O at 2.32, O at 2.42, O at 2.48 Å"}], "other_minima": [{"uncorrected_energy_over_this_in_hse06_ev": -0.23, "unpaired_electrons": 1, "carriers": "some trapped elsewhere in the film"}], "unpaired_electrons_tried_in_either_method": [1], "starts": {"HSE06": 2, "r²SCAN": 19}, "largest_force_ev_per_angstrom": 0.019, "relaxed_positions_of_atoms_that_moved_over_0.15_angstrom": {"Al6": [5.99, 10.54, 2.1], "Al7": [4.18, 9.62, 6.99], "Al19": [4.59, 6.12, 5.16], "O21": [3.5, 10.36, 5.46], "O24": [4.48, 8.46, 1.64], "O35": [4.69, 4.28, 5.12], "O42": [4.51, 6.87, 3.6], "O46": [3.35, 2.14, 6.28], "O49": [3.31, 5.92, 6.32], "O52": [10.88, 1.43, 2.99], "O55": [1.42, 1.35, 8.47], "O56": [4.06, 11.06, 2.68], "O68": [5.59, 2.79, 10.7], "O74": [0.6, 1.01, 0.43], "O79": [4.95, 4.7, 1.94], "O85": [1.9, 10.0, 1.42], "O86": [2.72, 2.07, 3.78], "Zr91": [2.05, 1.07, 2.02], "Zr97": [3.56, 3.84, 3.11], "Zr98": [3.76, 8.93, 3.53], "Zr103": [1.34, 2.19, 6.73], "Zr105": [4.34, 1.04, 4.55], "Zr106": [1.52, 10.5, 9.74]}}, {"charge": "0", "unpaired_electrons": 0, "carriers": "on or beside the defect", "lowest_of_the_charges_tried_at_fermi_levels": "above 4.15 eV and below 5.13 eV", "formation_energy_in_hse06_ev": 6.15, "formation_energy_in_r2scan_ev": 6.35, "shortest_new_or_shortened_unbridged_contacts_between_the_films_cations": ["Al19–Zr98 at 3.02 Å"], "unpaired_electrons_tried_in_either_method": [0, 2], "starts": {"HSE06": 1, "r²SCAN": 38}, "largest_force_ev_per_angstrom": 0.025, "relaxed_positions_of_atoms_that_moved_over_0.15_angstrom": {"Al7": [4.22, 9.61, 6.89], "Al19": [4.42, 6.82, 5.1], "O21": [3.49, 10.49, 5.45]}}, {"charge": "−1", "unpaired_electrons": 1, "carriers": "on or beside the defect", "lowest_of_the_charges_tried_at_fermi_levels": "above 5.13 eV and below 5.44 eV", "formation_energy_in_hse06_ev": 11.28, "formation_energy_in_r2scan_ev": 10.69, "correction_included_in_hse06_ev": 0.17, "shortest_new_or_shortened_unbridged_contacts_between_the_films_cations": ["Al19–Zr98 at 2.86 Å"], "atoms_with_most_spin": [{"atom": "Zr98", "spin": 0.65, "from_where_the_vacancy_was_made_angstrom": 1.8, "bonds": "O at 2.04, O at 2.18, O at 2.21, O at 2.29, O at 2.31, Al at 2.86 Å"}], "other_minima": [{"uncorrected_energy_over_this_in_hse06_ev": -0.27, "unpaired_electrons": 1, "carriers": "some trapped elsewhere in the film"}], "unpaired_electrons_tried_in_either_method": [1], "starts": {"HSE06": 2, "r²SCAN": 28}, "largest_force_ev_per_angstrom": 0.015, "relaxed_positions_of_atoms_that_moved_over_0.15_angstrom": {"Al7": [4.22, 9.58, 6.89], "Al19": [4.42, 6.84, 5.15], "Al20": [1.02, 9.12, 2.53], "O24": [4.19, 8.15, 1.89], "O29": [8.65, 5.9, 5.55], "O59": [1.64, 7.59, 2.05], "O63": [10.3, 7.04, 3.34], "O85": [1.94, 10.18, 1.48], "Zr98": [3.84, 9.18, 3.61]}}, {"charge": "−2", "unpaired_electrons": 0, "carriers": "on or beside the defect", "lowest_of_the_charges_tried_at_fermi_levels": "above 5.44 eV", "formation_energy_in_hse06_ev": 16.72, "formation_energy_in_r2scan_ev": 15.21, "correction_included_in_hse06_ev": 0.57, "O_atoms_that_moved_over_1.2_angstrom_and_may_have_moved_the_defect": 1, "shortest_new_or_shortened_unbridged_contacts_between_the_films_cations": ["Al19–Zr98 at 3.06 Å", "Al7–Zr98 at 3.07 Å", "Al7–Zr105 at 3.27 Å"], "other_minima": [{"uncorrected_energy_over_this_in_hse06_ev": -0.49, "unpaired_electrons": 0, "carriers": "some trapped elsewhere in the film"}], "unpaired_electrons_tried_in_either_method": [0], "starts": {"HSE06": 2, "r²SCAN": 23}, "largest_force_ev_per_angstrom": 0.016, "relaxed_positions_of_atoms_that_moved_over_0.15_angstrom": {"Al3": [1.4, 10.05, 5.62], "Al7": [4.32, 9.6, 6.61], "Al16": [0.93, 5.88, 2.46], "Al19": [4.43, 6.83, 5.1], "O21": [2.48, 10.92, 4.37], "O24": [4.08, 8.04, 1.98], "O27": [1.93, 5.47, 0.78], "O30": [0.99, 8.85, 4.33], "O33": [-0.05, 4.38, 2.46], "O38": [0.39, 0.67, 5.75], "O42": [4.61, 5.9, 3.56], "O43": [3.43, 0.95, -0.27], "O50": [5.94, 9.49, 3.57], "O54": [2.94, 2.79, 1.53], "O56": [4.43, 11.26, 2.79], "O59": [1.51, 7.5, 1.9], "O63": [10.24, 6.9, 3.24], "O64": [6.27, 9.85, 6.18], "O65": [10.74, 9.19, 6.49], "O71": [1.15, 8.62, 9.8], "O74": [0.63, 0.84, 0.63], "O85": [2.18, 10.03, 1.98], "O87": [2.46, 9.45, 7.01], "Zr91": [2.01, 1.12, 2.42], "Zr98": [3.82, 9.41, 3.58], "Zr100": [9.94, 7.72, 5.15], "Zr106": [1.62, 10.68, 9.76]}}]}